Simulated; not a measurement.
{"film": "amorphous In–Ga oxide (In:Ga = 1:5)", "defect": "an oxygen vacancy", "method": "Plane-wave PAW DFT in VASP 6.6.1, with the potentials In_d, Ga_d_GW, Zn, O and H, at 450 eV, in a periodic amorphous cell of about 72 metal atoms, made self-consistent at the one k-point (¼, ¼, ¼). Each run begins with a rough one in PBEsol, which in a charged cell gives a BRMIX warning, as it starts from neutral atoms. Every run is a single point at a structure that r²SCAN relaxed in our DFT code, in a cell that a learned potential had quenched. A defect's structure is a minimum from a search about one site. It needn't be the lowest there, nor its charge the stable one. The cell has one defect for about 100 O, and a uniform background cancels any charge. Its O are matched to the perfect film's by the least movement, which also names any vacant site, and a distance from the defect is from the nearest of that site and its H. r²SCAN and LAK are meta-GGAs, and HSE06 is a screened hybrid. A shift is a core electron's binding energy, as XPS sees it, less its element's mean in the perfect cell. An initial-state shift has no hole, and is that of the depth of r²SCAN's 1s level, for the metals too. A shift with the hole comes from the cost in total energy of taking an electron from one atom's O 1s, In 3d, Ga 2p or Zn 2p shell and out of the cell, while the valence electrons relax, without spin, and the atoms and the other core electrons are held. That cost less the 1s level's depth is set against its mean over eight O, or two atoms of that metal, drawn at random from the perfect cell, and the difference is added to the initial-state shift. A defect's cell is aligned with the perfect one on the levels of the half of the atoms that lie furthest from the defect. The atoms described are any hydroxyl's O, the nearest metal to any H on metal and, where electrons are trapped, the nearby metal or pair of metals whose spheres gain most s electrons in r²SCAN. Beside an H, those must also match the metals that hold the electrons in our DFT code. If that leaves no O or no metal, the most changed one is added, which is that within 4 Å whose 1s level the defect moves most, up or down. In, Ga and Zn count as bonded to O within 2.65, 2.35 and 2.5 Å, and to H within 2.45, 2.2 and 2.25, and H to O within 1.3.", "film's_making": "The film is modelled by 8 cubic, periodic and stoichiometric cells of 180 atoms, with no surface and no hydrogen of their own. A learned potential cooled each from a melt, at 10 K/ps from 1,900 to 700 K, at no pressure. r²SCAN relaxed the cells to zero pressure, though a cube keeps a shear stress of about 1 GPa, and aged them: it put a vacancy (neutral, and +2) or a proton at each O, or a hydride beside each metal atom, relaxed, undid that and relaxed again, and kept any form that was over 0.04 eV lower with no O–O or metal–metal bond. A wider search can still find lower ones. A sputtered or ALD film isn't made so, and its structure may differ.", "known_errors": "An initial-state shift can have the wrong sign beside a defect: in our first 450 or so defects, r²SCAN's hole added 0.4 to 1.0 eV at a hydroxyl, and took 0.3 to 1.0 eV from a metal with trapped electrons, 0.2 ± 0.1 from a hydride's metal and 0.1 ± 0.2 from an O beside a vacancy. Beside a charged defect that was alone, with no free carriers, the shifts would be roughly 0.2 eV higher for each positive charge and lower for each negative one, which can be 100% of them, and that isn't added. The few drawn atoms leave the zero of the shifts with a hole unsure by about 0.04 eV, or 8% of a shift of 0.5 eV. In five defects' cells, a cutoff of 600 eV or four k-points moved r²SCAN's shifts by at most 0.01 eV, or 2% of their mean size. Between gases, such shifts were within about 5% of those of PySCF with all electrons, though each metal had only two or three gases. No larger cell was tried, and no second code has repeated a film.", "lab_check": "Against hydroxyls' measured O 1s shifts in eight crystalline hydroxides and oxyhydroxides, r²SCAN's were 14% (0.16 eV) off on average, mostly too small, which passes our bar of 25%. LAK's and HSE06's were 12% off. In amorphous InGaZnO₄, ZnGa₂O₄ and ZnAl₂O₄, seven separations of O 1s from a metal's line, less the same in that metal's own oxide, were 92% (0.23 eV) off in r²SCAN, which misses that bar, though the sources themselves scatter by 0.1 to 0.3 eV. The shifts of metal–metal bonds in GaSe and InSe had the right sign and were 33% too small, but are too few for a test. No shift at a vacancy or a hydride was checked.", "series": "XPS shifts: oxygen vacancies in amorphous In–Ga oxide (In:Ga = 1:5)", "cell": {"name": "cell 7, site 85", "atoms_with_no_defect": "In12 Ga60 O108", "side_Å": 12.94, "film's_density_g/cm³": 5.5}, "charge": "+2", "metals_about_the_vacant_site_in_the_perfect_film": "InGa2", "atoms_within_4_Å_of_the_defect_or_described_below,_by_their_numbers_in_this_cell,_xyz_in_Å": "the vacant site: 0.00 0.00 0.00; In 2: 0.78 1.40 1.62; O 162: -1.18 1.64 -1.25; O 140: 2.33 0.64 0.50; O 127: -1.30 1.54 1.49; Ga 65: -2.37 0.93 0.05; O 160: -1.54 -2.25 0.85; Ga 56: 2.57 0.24 -1.27; Ga 38: 0.02 -3.07 0.24; O 103: -2.92 -0.43 -1.09; O 141: -0.75 -2.72 -1.46; O 166: 0.77 3.11 0.33; O 143: 1.67 1.44 -2.40; O 75: 1.82 -2.73 0.29; Ga 49: -0.15 1.87 -2.76; O 115: -0.09 0.47 3.37; Ga 13: -2.55 -2.27 -0.96; Ga 40: -2.02 0.31 2.91; O 152: -3.25 -0.08 1.50; O 112: 2.57 -1.37 -2.11", "about_this_form": ["The film doesn't go back once this defect is undone, so its changes include a lasting rearrangement."], "atoms": [{"line": "O 1s of atom 162", "is": "the most changed O within 4 Å", "neighbours_(and_how_many_O_each_metal_has)": "Ga at 1.85 Å (4 O), Ga at 1.90 Å (5 O), In at 2.10 Å (6 O)", "from_the_defect_Å": 2.37, "in_the_perfect_film": "Ga at 1.90 Å (4 O), Ga at 1.93 Å (4 O), Ga at 2.12 Å (5 O), In at 2.20 Å (6 O)", "moved_from_there_Å": 0.62, "initial-state_shift_in_r²SCAN_eV": -0.1, "of_which_the_change_from_the_perfect_film_eV": -0.91, "shift_with_the_hole_eV": {"r²SCAN": -0.08, "LAK": -0.07, "HSE06": -0.07}}, {"line": "Ga 2p of atom 56", "is": "the most changed metal within 4 Å", "neighbours": "O at 1.81, 1.83, 1.88 and 2.07 Å; nearest metal Ga at 2.84 Å", "from_the_defect_Å": 2.88, "in_the_perfect_film": "O at 1.85, 1.85, 1.90 and 1.94 Å; nearest metal In at 2.98 Å", "moved_from_there_Å": 1.0, "initial-state_shift_in_r²SCAN_eV": 0.92, "of_which_the_change_from_the_perfect_film_eV": 0.41, "shift_with_the_hole_eV": {"r²SCAN": 0.89, "LAK": 0.9, "HSE06": 0.93}}], "other_atoms_within_4_Å": {"columns": "the atom (and its neighbours), its distance from the defect in Å, its initial-state shift in r²SCAN, and the change in that from the perfect film, in eV", "rows": ["In 2 (5 O, was 6 O) 2.28 0.25 0.10", "O 140 (InGa2) 2.47 0.71 0.72", "O 127 (InGa3, was In2Ga2) 2.50 0.34 -0.15", "Ga 65 (5 O) 2.55 0.46 -0.31", "O 160 (Ga3) 2.86 0.02 0.02", "Ga 38 (4 O, was 5 O) 3.08 0.07 -0.02", "O 103 (Ga3) 3.15 0.32 -0.20", "O 141 (Ga3) 3.17 0.22 0.03", "O 166 (In3Ga, was In2Ga) 3.22 -0.07 0.20", "O 143 (Ga3) 3.26 0.55 0.09", "O 75 (Ga3) 3.29 0.03 -0.03", "Ga 49 (4 O) 3.34 0.25 -0.10", "O 115 (In3Ga) 3.41 0.44 -0.50", "Ga 13 (5 O) 3.54 -0.28 -0.18", "Ga 40 (5 O, was 4 O) 3.56 0.49 -0.36", "O 152 (Ga3) 3.58 0.10 -0.53", "O 112 (Ga3) 3.60 0.29 -0.02"]}, "initial-state_shifts_in_r²SCAN_of_the_cell's_107_O": {"mean_change_from_the_perfect_film_of_the_12_within_4_Å_eV": -0.11, "greatest_eV": {"here": 1.01, "at_the_same_sites_in_the_perfect_film": 1.1}, "number_over_+0.8_eV": {"here": 4, "at_the_same_sites_in_the_perfect_film": 4}}, "rough_addition_to_the_shifts_beside_the_defect_if_it_were_alone,_with_no_background_or_free_carriers,_as_a_point_charge_in_the_film's_calculated_static_permittivity_eV": 0.44, "mean_seconds_for_one_hole_on_16_vCPUs,_with_the_last_two_starting_from_r²SCAN's_orbitals": {"the start in PBEsol": 271, "r²SCAN": 384, "LAK": 454, "HSE06": 2810}, "run_times": ["r²SCAN ground state, with core levels and field gradients, in VASP, 2 runs (179 to 180 atoms): 568 to 709 s each on 16 vCPUs (Intel Xeon).", "single points with a core hole in r²SCAN, then LAK, then HSE06, in VASP, 2 runs (179 atoms): 3,856 to 3,985 s each on 16 vCPUs (AMD EPYC, Intel Xeon).", "LAK ground state, with core levels and field gradients, in VASP (179 atoms): 825 s on 16 vCPUs (AMD EPYC).", "HSE06 ground state, with core levels and field gradients, in VASP (179 atoms): 3,417 s on 16 vCPUs (AMD EPYC)."]}